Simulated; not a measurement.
{"formula": "RuAl", "space_group": "Pm-3m", "property": "relaxed structure and ground state", "method": {"name": "OFR2", "program": "VASP 6.6.1", "in_general": "The crystal is relaxed with density functional theory in VASP, a plane-wave PAW code, using OFR2, a meta-GGA functional that takes the density's Laplacian in place of the orbitals' kinetic energy, with spin. DFT starts from a learned potential's guess (PET-MAD or PET-OMat) where that lies near the starting structure, and from the starting structure too where the guess goes far. A few collinear magnetic orders are tried wherever a moment survives, and the relaxation keeps the starting symmetry unless such an order lowers it. All this is at 0 K, for perfectly ordered crystals, without zero-point energy, spin–orbit coupling, a Hubbard U or long-range dispersion forces. VASP gives the energies, forces and stresses, and our own optimiser moves the atoms and the cell, with the stress corrected for the finite cutoff. In our tests 14 of 17 magnets with up to four atoms gave a result, for 4 to 38 core-hours each, and most larger ones hadn't after three hours on 16 CPUs. Its stress missed its energy's slope by enough to move the volumes of elemental H, Mn and Fe by 4 to 5%, and its forces on Zr were noisy by up to 0.08 eV/Å. Two elements that it doesn't take here converged in it to energies that seem too low by over 0.1 eV per atom, and a compound could do the same.", "caveats": ["In our tests this functional took one or more elements, which it isn't run on, to energies that seem too low by over 0.1 eV per atom. A compound could do the same."]}, "values": {"volume_Å3_per_atom": 13.2, "density_g_per_cm3": 8.06, "formation_energy_eV_per_atom": -0.633, "band_gap_eV": 0.0, "magnetic_order": "none"}, "structure": {"cell": {"a": 2.977}, "sites": [["Ru", "1a", 0, 0, 0], ["Al", "1b", 0.5, 0.5, 0.5]], "relaxed_in": "OFR2", "starting_structure": "a measured one from the Crystallography Open Database", "before_relaxation": {"space_group": "Pm-3m", "cell": {"a": 2.992}, "sites": [["Ru", "1a", 0, 0, 0], ["Al", "1b", 0.5, 0.5, 0.5]]}}, "measured": ["Measured at an unlisted temperature: a = 2.992 Å (Acta Metallurgica 41, 863, 1993; COD 1527371). The relaxed volume is 1.5% smaller."], "notes_on_the_results": {"notes": ["Relaxed RuAl: space group Pm-3m, 2 atoms in the primitive cell, 13.20 Å³ per atom, 8.06 g/cm³", "Neighbours: Ru has 8 Al at 2.58 Å and 6 Ru at 2.98 Å. Al has 8 Ru at 2.58 Å and 6 Al at 2.98 Å.", "Formation energy: −0.633 eV per atom, from hcp Ru (space group P6_3/mmc) and fcc Al (space group Fm-3m).", "Magnetism: no moments. No lower state came from starting with parallel or opposed spins.", "Band gap (OFR2): none, so it is a metal. The density of states at the Fermi level, averaged over about 0.1 eV, is 0.80 per eV per atom."]}, "run_times": {"this_calculation": ["VASP, OFR2 single point, 7 runs (light settings): from 19 s (2 atoms, 1,458 k-points) to 74 s (4 atoms, 1,024 k-points, spin-polarised) on 4 vCPUs, summing to 5.1 min.", "The learned potential PET-OMat, finite-difference Hessian to precondition DFT's relaxation, 2 runs (2 atoms): 8 to 9 s each on 4 vCPUs (Intel Xeon).", "VASP, OFR2 relaxation, 2 runs (2 atoms, 3 steps): 58 s (2,048 k-points) and 74 s (4,394 k-points) on 4 vCPUs (Intel Xeon).", "VASP, OFR2 single point with band energies (2 atoms, 13×13×13 k-mesh, bands at 146 k-points): 48 s on 4 vCPUs (AMD EPYC).", "Together these used 33 vCPU-minutes."]}}